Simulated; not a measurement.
{"material": "amorphous B₈₀H₂₀ at 1.748 g/cm³", "nominal_atomic_percent": {"B": 80.0, "H": 20.0}, "how_its_cells_were_made": "Learned potentials (NEPs) cooled 6 melts of about 115 atoms (starting temperature 2100 to 2300 K) at 4.7 to 20 K/ps, at the stated density. Of several coolings of each, the amorphous one of lowest energy was annealed by the learned potential PET-MAD. The amorphous ones were 6 from NEP89. VASP, in r²SCAN+rVV10 without spin, then relaxed each glass's atoms at 0 K. Springs hindered gas molecules from forming while it was hot. The density is an input. So fast a quench leaves far more dangling bonds than a real film has, and the composition may really crystallise or unmix.", "caution": "Some of these results are doubtful; see the notes after them.", "cells": 6, "density": {"method": "It's an input.", "g_per_cm3": 1.75}, "pressure": {"method": "The static pressure at that density, in r²SCAN+rVV10 by our DFT code.", "known_error": "It was within 1.5 GPa of VASP's in 19 films. It depends on the quench, and isn't a prediction of a deposited film's stress.", "gpa": -1.8}, "thermal_conductivity": {"method": "Calculated by the harmonic theory of Allen and Feldman, in r²SCAN+rVV10 without spin, by our plane-wave PAW DFT code. That relaxed each cell's atoms again at its volume, to 0.003 eV/Å, and found its force constants by perturbation theory, at 500 eV and the k-point (¼, ¼, ¼). They were interpolated to 4×4×4 wavevectors, with the long-ranged forces of the Born charges. Those forces are left out in cells 1, 2, 4 and 6, and the levels there are smeared by 0.05 eV. A mode's diffusivity sums its couplings to the others by the heat flux, and we gave that sum's delta function a Gaussian's standard deviation of 2 to 2.1 meV, which is four spacings of the lower half of the modes. The modes have Bose–Einstein statistics, and the structure is frozen at every temperature. Anharmonicity, the long free paths of sound waves, any electrons' heat and a film's interfaces are left out.", "known_error": "It failed its check, and can read far too low. For 17 films of silicon nitride, silicon and carbon at room temperature, it gave a median 0.7 of the measured value, and 0.4 to 1.0 for eight in ten. It told them apart no better than one constant does. Hydrogenated silicon came out at a third of the measured value, and a bulk diamond-like carbon at under a tenth. Three carbon films read 0.8 to 1.5 at room temperature, and 0.4 to 0.9 at 100 K.", "numerical_tests": "In tests on ten networks' cells, more k-points moved the value at 300 K by 1% or less, and the Born charges' forces by up to 3%. Twice the atoms raised silicon's by 11%. VASP's force constants, with our own sum, agreed within about 1% in one cell.", "cautions": ["Some of these results are doubtful; see the notes after them."], "at_300_k_w_per_m_k": 0.845, "its_standard_error_over_the_cells": 0.02, "by_cell_at_300_k_w_per_m_k": {"1": 0.828, "2": 0.898, "3": 0.787, "4": 0.841, "5": 0.863, "6": 0.854}, "thermal_diffusivity_at_300_k_mm2_per_s": 0.384, "by_temperature_w_per_m_k": {"100 K": 0.313, "150 K": 0.483, "200 K": 0.63, "250 K": 0.75, "300 K": 0.845, "400 K": 0.977, "500 K": 1.06, "600 K": 1.11}, "notes_on_the_results": {"cautions": ["In cells 1, 2, 3 and 5, halving or doubling the Gaussian changes the value at 300 K by 11 to 13%.", "In every cell, halving or doubling the Gaussian changes the value at 100 K by 23 to 33%.", "Cell 1: Its response to a field was very uneven, or off by over 10% by the program's estimate, so it was run again without the field.", "Cell 2: Its response to a field was very uneven, or off by over 10% by the program's estimate, so it was run again without the field."]}}, "minimum_thermal_conductivity": {"method": "Cahill and Pohl's formula, for comparison, with the speeds of sound from Voigt's averages of VASP's r²SCAN+rVV10 elastic constants. For those a learned potential proposed how the ions follow a strain.", "known_error": "For 17 films, the value at 300 K was a median 0.75 of the measured one, and 0.55 to 1.5 for eight in ten. It told them apart no better than one constant does.", "longitudinal_and_transverse_speeds_km_per_s": [9.97, 6.22], "at_300_k_w_per_m_k": 1.8, "at_high_temperature_w_per_m_k": 3.0}, "thermodynamics": {"method": "Our harmonic sums over the same r²SCAN+rVV10 modes of our DFT code, at constant volume.", "known_error": "They weren't checked against measurements. They leave out anharmonicity, expansion, the glass transition and the configurational entropy.", "heat_capacity_j_per_g_k": {"100 K": 0.191, "150 K": 0.431, "200 K": 0.717, "250 K": 1.0, "300 K": 1.26, "400 K": 1.66, "500 K": 1.93, "600 K": 2.11}, "vibrational_entropy_at_300_k_j_per_k_and_mole_of_atoms": 6.73, "zero_point_energy_mev_per_atom": 148.0}, "vibrations": {"method": "Our sums over the same harmonic r²SCAN+rVV10 modes and Allen–Feldman diffusivities of our DFT code, with the cells pooled. A participation ratio is 1 where all atoms share a mode's energy equally.", "known_error": "They weren't checked against measurements. In four cells of various glasses, VASP's wavenumbers agreed within about 5 cm⁻¹ (root mean square). So small a cell describes the lowest band poorly, and overstates a localised mode's participation ratio.", "columns": ["per cent of the modes", "their mean diffusivity in mm²/s", "per cent of the conductivity at 300 K", "their mean participation ratio at Γ", "per cent of the infrared intensity at Γ, by the Born charges of cells 3 and 5"], "by_wavenumber_per_cm": {"0 to 200": [3.5, 1.554, 30.7, 0.38, 2.1], "200 to 400": [13.0, 0.515, 33.0, 0.37, 12.5], "400 to 600": [20.3, 0.26, 19.4, 0.39, 13.0], "600 to 800": [24.6, 0.199, 12.3, 0.41, 20.8], "800 to 1000": [23.5, 0.116, 4.2, 0.26, 23.0], "1000 to 1200": [6.9, 0.039, 0.3, 0.09, 8.5], "1200 to 1400": [1.2, 0.006, 0.0, 0.03, 2.9], "1400 to 1600": [0.2, 0.0, 0.0, 0.02, 0.0], "1600 to 1800": [0.1, 0.0, 0.0, 0.01, 0.0], "1800 to 2000": [0.3, 0.009, 0.0, 0.01, 10.4], "2000 to 2200": [0.5, 0.0, 0.0, 0.01, 0.2], "2200 to 2400": [0.1, 0.0, 0.0, 0.01, 0.0], "2400 to 2600": [1.0, 0.001, 0.0, 0.01, 0.6], "2600 to 2800": [4.8, 0.002, 0.0, 0.01, 6.0]}}, "notes_on_the_results": {"caution": ["Some or all of this glass's cells have partly unmixed, into domains about as wide as a cell. So the values can depend on the cell's size, and needn't be a uniform glass's."]}, "run_times": ["r²SCAN+rVV10 relaxation, perturbation theory with a field and Allen–Feldman sums in our DFT code, 4 runs (114 to 116 atoms): 441 to 514 s each on 16 vCPUs (AMD EPYC).", "r²SCAN+rVV10 relaxation, perturbation theory and Allen–Feldman sums in our DFT code, 4 runs (114 to 116 atoms): 284 to 391 s each on 16 vCPUs (AMD EPYC)."]}